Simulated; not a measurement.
{"formula": "Na2MoO4", "space_group": "Fd-3m", "property": "the electronic and static permittivities, Born charges and optical vibrations at Γ", "method": {"name": "the dielectric response, starting from the crystal as relaxed in HSE06+D3", "program": "our DFT code", "run_in": "HSE06+D3", "as_run": ["Our DFT code calculated the response to a field and the vibrations at Γ by perturbation theory in HSE06+D3, for the relaxed crystal. The force constants come from a coarser k-mesh than usual, and are corrected by the change that r²SCAN shows between the two."], "by_quantity": ["birefringence: HSE06+D3, of the electrons alone, at long wavelengths; in size", "refractive index: HSE06+D3, of the electrons alone, at long wavelengths"], "in_general": "Perturbation theory gives the electronic permittivity and, except in most magnets, the Born charges. Where it can't take the ground state's functional, another stands in. Harmonic vibrations give the ions' part. Against measurements, r²SCAN's electronic permittivity was typically 5% off (HSE06's 2%), at worst 31% high or 66% low, and the top frequency 3%. Across 120 crystals, r²SCAN's static permittivity was typically 4% off below 20, and 21% above. Our DFT code gives the electrons' response and force constants. A repeat uses VASP. Our own scripts take slopes where runs give only forces or Berry phases, impose symmetry and sum rules, find the modes, and apply Gonze and Lee's formulas."}, "notes": ["Our DFT code calculated the response to a field and the vibrations at Γ by perturbation theory in HSE06+D3, for the relaxed crystal. The force constants come from a coarser k-mesh than usual, and are corrected by the change that r²SCAN shows between the two."], "values": {"electronic_permittivity": 2.75, "static_permittivity": 5.8, "refractive_index": 1.658, "birefringence": 0, "lowest_optical_vibration_at_Γ_in_cm⁻¹": 127, "highest_vibration_at_Γ_without_the_longitudinal_shift_in_cm⁻¹": 952, "highest_vibration_at_Γ_with_the_longitudinal_shift_in_cm⁻¹": 953}, "structure": {"origin_choice": 2, "cell": {"a": 8.981}, "sites": [["Na", "16c", 0, 0, 0], ["Mo", "8b", 0.375, 0.375, 0.375], ["O", "32e", 0.2621, 0.2621, 0.2621]], "relaxed_in": "HSE06+D3", "starting_structure": "a measured one from the Crystallography Open Database"}, "notes_on_the_results": {"notes": ["Electronic permittivity ε∞, with the ions held: 2.75. Well below the gap and above the vibrations, the mean gives a refractive index of 1.658.", "Born charges in e, as means over directions: Na +1.25 (principal values +0.77, +1.49 and +1.49), Mo +3.57, O −1.52 (principal values −2.74, −0.91 and −0.91).", "Static permittivity, with the ions free and the cell held: 5.82. Of the 3.07 that the ions add to the mean, 1.47 comes from the vibration at 238 cm⁻¹ (kinetic energy 91% Na), 0.59 from that at 184 cm⁻¹ (79% Na and 16% Mo) and 0.56 from that at 864 cm⁻¹ (79% O and 21% Mo). The polar vibrations' mean frequency, weighted by what each adds and taken over inverse squares, is 251 cm⁻¹.", "Optical vibrations at Γ, without the longitudinal shift, in cm⁻¹: 127 (×3), 130 (×3), 181 (×3), 184* (×3), 213 (×2), 238* (×3), 256 (×3), 293, 317 (×2), 320* (×3), 394 (×2), 403 (×3), 843 (×3), 864* (×3), 946, 952. Those marked * are infrared-active. The lowest one's kinetic energy is 69% Mo and 31% O, and the highest one's 100% O. With the field that a long polar wave brings, the highest frequency in any direction is 953 cm⁻¹, and that vibration's kinetic energy is 79% O and 20% Mo."]}, "run_times": {"this_calculation": ["Our DFT code, HSE06+D3 DFPT Γ-point phonons with their ground state (14 atoms, 3×3×3 k-mesh): 1.7 min on 16 vCPUs (AMD EPYC).", "Our DFT code, r²SCAN DFPT Γ-point phonons with their ground state (14 atoms, 3×3×3 k-mesh): 40 s on 4 vCPUs (AMD EPYC).", "Our DFT code, r²SCAN DFPT Γ-point phonons with their ground state (14 atoms, 4×4×4 k-mesh): 19 s on 16 vCPUs (AMD EPYC).", "Our DFT code, HSE06 single point (14 atoms, 16 k-points): 5 s on 16 vCPUs (AMD EPYC).", "Our DFT code, HSE06 DFPT permittivity and Born charges with their ground state (14 atoms, 16 k-points): 25 s on 16 vCPUs (AMD EPYC).", "Together these used 43 vCPU-minutes."]}}